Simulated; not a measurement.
{"formula": "GeSb2Te4", "space_group": "R3m", "property": "point defect", "of": {"defect": "Te on Sb's site", "site": ["Sb", "3a", 0, 0, 0.2422]}, "method": {"name": "HSE06 supercell at one k-point, with the atoms held where r²SCAN+rVV10 left them after a search in PBEsol, and corrected for its size", "program": "VASP 6.6.1, with our DFT code for the band gap and the permittivities, our DFT code for the step to the valence-band top, and pydefect 0.10.1 for the correction", "known_error": "This sort of defect wasn't checked systematically, but donors' levels deeper than 0.1 eV were 0.3 eV from measured ones on average, and anion vacancies' 0.5 eV. Any check of this hybrid's levels against measurement, here or in the notes, used r²SCAN's step from the supercell's highest filled level to the valence-band top. None was repeated with the hybrid's own step, which is used here. That step is calculated in our DFT code, and is taken to be the same in VASP. At its one k-point the perfect supercell has relaxed to a structure that differs by 0.06 Å (root mean square) from the crystal's own cell. The band edges are that cell's, and the supercell's may differ, so the levels' places in the gap are less sure."}, "notes": ["Only the nearest neighbours are listed, so longer bonds may be left out.", "The remaining notes are on the crystal's structure and ground state.", "Without spin–orbit coupling, a narrow gap in r²SCAN+rVV10 of a compound of Sb, Te, Hg or Tl can be too wide as well as too narrow.", "With spin–orbit coupling a gap in r²SCAN+rVV10 is usually too narrow, so it needn't be nearer the real one than the gap without."], "caution": "Some of these results are doubtful; see the notes after them.", "structure": {"cell": {"a": 4.223, "c": 42.779}, "sites": [["Ge", "3a", 0, 0, 0], ["Sb", "3a", 0, 0, 0.2422], ["Sb", "3a", 0, 0, 0.4816], ["Te", "3a", 0, 0, 0.1081], ["Te", "3a", 0, 0, 0.3663], ["Te", "3a", 0, 0, 0.6164], ["Te", "3a", 0, 0, 0.8624]], "relaxed_in": "r²SCAN+rVV10", "starting_structure": "a calculated one from the Materials Project"}, "values": {"host_band_gap_eV": 0.4, "stable_charges": [1, -1], "further_charges_may_be_stable": true, "transition_levels": [{"charges": "+1/-1", "above_valence_band_eV": 0.06, "below_conduction_band_eV": 0.34}]}, "ground_state": {"method": "r²SCAN+rVV10", "program": "our DFT code", "energy_above_hull_meV_per_atom": 17, "magnetic_order": "none"}, "notes_on_the_results": {"notes": ["Charges from +1 to −1 were calculated, in a supercell of 49 atoms whose images lie 11.2 Å apart. There, at one mean-value k-point, away from Γ, VASP relaxed twelve defect structures with PBEsol, and then, with r²SCAN+rVV10, the best at each charge that the defect held. A relaxation stops, often at its first step in the second functional, once it is predicted to gain under 4 meV more in the first or 8 meV in the second, and that gain is counted. One that runs out of steps may have up to 50 meV left. The size correction (after Kumagai and Oba) uses a static permittivity of 23 to 141 by axis, from our DFT code's perturbation theory with r²SCAN. That functional gives this crystal a direct gap of only 0.33 eV, so the permittivity is a rough one, from a coarse k-mesh that avoids the points of high symmetry. Of two sites it is on the one that is lowest at a charge of +1, by 0.10 eV in PBEsol. Its other charges were started only there, and on another site its levels may differ.", "VASP then ran HSE06 on three of the defect's structures and on the perfect cell, with the atoms held. Those are the states that were stable in r²SCAN or might become so, and the hybrid hasn't tested any other charge. The valence-band top is the perfect cell's highest level, moved by HSE06's own step from its k-point to the true top, and the gap of 0.4 eV is HSE06's by our DFT code. Spin–orbit coupling is left out, and may narrow that gap by up to a few tenths of an eV. The step from the perfect cell's highest filled level to the valence-band top is 0.42 eV, by two HSE06 runs in our DFT code on r²SCAN+rVV10's structures: the perfect supercell at its one k-point, and the crystal's own cell on a k-mesh. Having only one k-point shifts that level, usually downwards through the exact exchange, and counting the step from it cancels that error.", "As the Fermi level rises through the gap, the defect's charge goes from +1 to −1. (+1/−1) lies 0.06 eV above the valence-band top and 0.34 eV below the conduction-band bottom. It takes more than one electron at once, but there the charge 0 lies 0.06 eV higher by a hydrogen-like estimate, so near that a negative U isn't shown.", "Counting from the valence-band top, the study from r²SCAN+rVV10's energies, in the same gap, has (+1/−1) at 0.09 eV.", "At a charge of +1, it has 6 Te at 2.96 to 3.20 Å, where Sb had 6 Te at 3.00 to 3.15 Å. At a charge of −1, it has 6 Te at 2.89 to 3.48 Å, where Sb had 6 Te at 3.00 to 3.15 Å.", "The level (+1/−1) lies so near the valence-band top that the charge +1 may not be stable.", "The remaining notes are on the crystal's structure and ground state.", "The crystal's relaxation moved far from the starting structure.", "Another structure of this formula, one from Alexandria in space group R-3m, lies 9 meV per atom below the crystal."]}, "run_times": {"this_property": ["Our DFT code, r²SCAN single point, 2 runs (7 atoms): 5 s (49 k-points) and 11 s (196 k-points) on 4 vCPUs (AMD EPYC).", "Our DFT code, r²SCAN single point with band energies, 7 runs (7 atoms): from 9 s (100 k-points, bands at 4 k-points) to 18 s (121 k-points, bands at 88 k-points) on 4 vCPUs (AMD EPYC), summing to 84 s.", "Our DFT code, HSE06 single point with band energies, 2 runs (7 atoms, 100 k-points): 30 min (bands at 3 k-points) and 34 min (bands at 5 k-points) on 16 vCPUs (AMD EPYC).", "Our DFT code, r²SCAN DFPT permittivity and Born charges with their ground state (7 atoms, 49 k-points): 7.0 min on 4 vCPUs (AMD EPYC).", "Our DFT code, r²SCAN DFPT Γ-point phonons with their ground state (7 atoms, 49 k-points): 7.3 min on 16 vCPUs (AMD EPYC).", "pydefect, finite-size charge corrections, 13 runs: 2 to 3 s each on 4 vCPUs (AMD EPYC), summing to 37 s.", "Our DFT code, HSE06 single point of the perfect supercell for the step to the valence-band top (49 atoms, 1 k-point): 88 s on 16 vCPUs (Intel Xeon).", "Our DFT code, HSE06 single point with band edges for the step to the valence-band top (7 atoms, 98 k-points): 51 s on 16 vCPUs (Intel Xeon).", "Its runs, timed or not, include those on the perfect crystal, and the semilocal search for the defect's structures."]}}